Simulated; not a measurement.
{"material": "Fm-3m YSe(100) on P4/mmm BaNb₇O₉(001)", "family": "joints between two conductors", "design": {"substrate": "BaNb7O9", "film": "YSe", "fit": 1}, "method": "One abrupt interface between two stoichiometric slabs in vacuum, at 0 K, with the film strained to the substrate. Indices are on the axes of each space group's standard setting. Each crystal was relaxed beforehand in r²SCAN+rVV10 in VASP. The learned potential PET-MAD ranked its faces and endings, and with D3 chose the arrangement, and but for magnetic metals and some other magnets set the film's thinning and inner displacements and each slab's far face, which DFT holds as they are. r²SCAN+rVV10 in our DFT code (PAW, 480 eV, dipole correction) relaxed up to 6 Å on each side of the interface, and the same atoms of each slab alone, for up to three pairs of endings. The values are those of the pair with the highest work of separation less the cost of its two cuts, which is the potential's less what the bare slabs gain in DFT.", "check_against_measurements": {"summary": "The works were compared with published values for 30 pairs. The 6 pairs of solid elements, whose values rest on estimated surface energies, were 0.27 J/m² off (root mean square), but the 24 of a metal on a carbide, nitride or boride, mostly measured as liquid drops and then raised by 28% (the median by which the solid metals' calculated surface energies exceed their liquids' measured surface tensions), were 1.3 J/m² too high on average, and their differences hardly beat predicting none (1.15 against 1.26 J/m²). The work functions of 41 faces, nearly all of elements, were 0.31 eV off, and 0.11 eV too low on average. Works between other compounds, and the distance, are unchecked. About a fifth of the library was added after this comparison: most of its magnets, ordered alloys and semimetals, every crystal of over 24 atoms, and those with Pr, Nd or a noble gas.", "properties": {"work of separation": {"bar": "missed, with an error in a change of 1.18 J/m², against a bar of 0.45 and 1.44 for predicting no change", "least_change_taken_as_resolved": "1.45 J/m²"}, "contact potential": {"bar": "missed, with an error in a change of 0.41 eV, against a bar of 0.30 and 0.82 for predicting no change", "least_change_taken_as_resolved": "0.45 eV"}}}, "warnings": ["Nothing tests how far the two crystals would react in time, or whether this interface could be grown. Other faces, endings or oxygen contents can give very different values."], "substrate": {"formula": "BaNb7O9", "space_group": "P4/mmm", "lattice_lengths_A": [4.191, 4.191, 12.408], "face": "(001)", "cells_in_the_ending": 1, "outer_planes_before_relaxing": "NbO₂, Nb₂O at 2.1 Å", "on_the_relaxed_bare_face": "each element's outermost atom lies at a depth of 0.0 Å for O, 0.1 Å for Nb and 10.3 Å for Ba", "bare_work_function_eV": 3.02}, "film": {"formula": "YSe", "space_group": "Fm-3m", "lattice_lengths_A": [5.742, 5.742, 5.742], "face": "(100)", "cells_in_the_ending": 1, "outer_planes_before_relaxing": "YSe, YSe at 2.9 Å", "on_the_relaxed_bare_face": "each element's outermost atom lies at a depth of 0.0 Å for Se and 0.4 Å for Y", "note": "The lattice lengths are the unstrained crystal's, and the bare levels the strained film's.", "bare_work_function_eV": 2.56}, "fit": "1 cell of YSe(100) on 1 of BaNb₇O₉(001), with [01-1] along [100], in 17.6 Å² and 27 atoms; the film is strained by +3.2% and +3.2% in the plane and −0.7% along its normal", "values": {"work_of_separation_J_per_m2": 2.01, "shortest_distance_across_A": 2.41, "contact_potential_eV": -0.46}, "standard_errors": {}, "definitions": {"work_of_separation_J_per_m2": "The energy to part the interface into two relaxed slabs, with the film still strained.", "shortest_distance_across_A": "The shortest distance between an atom of the substrate and one of the film.", "contact_potential_eV": "The film's work function less the substrate's, on the bare faces that join."}, "search": ["the learned potential PET-MAD, with D3's dispersion, relaxed 32 placings of 2 pairs of endings, and has a work of separation of 2.10 J/m² for this one", "BaNb₇O₉ ends, before relaxing and in one cell of its face, in NbO₂, Nb₂O at 2.1 Å", "YSe ends, before relaxing and in one cell of its face, in YSe, YSe at 2.9 Å"], "other_endings": ["in the same DFT with BaNb₇O₉ ending in BaO, NbO₂ at 2.0 Å, which ranks 0.27 J/m² behind: contact potential +1.37 eV and work of separation 1.73 J/m², with a bare work function of 1.20 eV for BaNb₇O₉ and Y–O nearest across (its joined cell's furthest atom, of Ba, moved 0.33 Å)"], "bonding": "shortest distance across 2.41 Å (Y–O, the film's atom first); contacts within 1.17 times their covalent radii and 0.7 Å of both atoms' shortest: Y–O 22.8 per nm² at 2.41 Å, Se–Nb 5.7 per nm² at 2.73 Å", "structure": {"cell_A": [[4.191, 0.0, 0.0], [0.0, 4.191, 0.0], [0.0, 0.0, 38.4]], "symbols": "Ba O O O Nb Nb Nb O Nb O O O Nb Nb Nb O O Y Se Y Se Y Se Y Se Y Se", "substrate_atoms": 17, "positions_from_the_learned_potential_A": [[0.0, 0.0, 7.09], [2.09, 2.1, 6.98], [4.19, 2.1, 8.92], [2.09, 0.0, 8.92], [2.1, 2.1, 9.03], [4.19, 2.09, 11.02], [2.1, 4.19, 11.02], [0.0, 4.19, 11.11], [2.1, 2.1, 13.1], [0.0, 2.1, 13.16], [2.09, 0.0, 13.16], [0.0, 0.0, 15.1], [0.01, 2.1, 15.27], [2.1, 4.19, 15.27], [2.11, 2.1, 17.17], [0.01, 2.1, 17.5], [2.11, 0.0, 17.5], [0.03, 4.18, 31.07], [2.13, 2.09, 31.42], [2.13, 2.09, 28.48], [0.03, 4.19, 28.36], [0.03, 4.19, 25.58], [2.13, 2.09, 25.58], [2.12, 2.09, 22.79], [0.03, 4.19, 22.66], [0.01, 0.0, 18.7], [2.11, 2.08, 19.95]], "relaxed_positions_A": [[0.0, 0.0, 7.09], [2.09, 2.1, 6.98], [4.19, 2.1, 8.92], [2.09, 0.0, 8.92], [2.1, 2.1, 9.03], [4.19, 2.09, 11.02], [2.1, 4.19, 11.02], [0.0, 4.19, 11.11], [2.1, 2.09, 13.15], [0.0, 2.09, 13.16], [2.1, -0.0, 13.16], [0.0, -0.0, 15.19], [0.0, 2.09, 15.25], [2.1, 4.19, 15.25], [2.1, 2.09, 17.16], [0.0, 2.09, 17.46], [2.1, -0.0, 17.46], [0.01, 4.18, 30.99], [2.11, 2.09, 31.34], [2.11, 2.09, 28.4], [0.01, 4.18, 28.29], [0.01, 4.19, 25.5], [2.11, 2.09, 25.5], [2.11, 2.09, 22.72], [0.01, 4.19, 22.57], [0.0, 0.0, 18.65], [2.1, 2.09, 19.89]], "largest_force_eV_per_A": 0.053}, "run_times": ["structure search with the learned potential PET-MAD and D3 (27 atoms): 133 s on 16 vCPUs (AMD EPYC).", "r²SCAN+rVV10 relaxation of a slab in our DFT code, 5 runs (10 to 27 atoms): 26 to 124 s each on 16 vCPUs (AMD EPYC, Intel Xeon).", "r²SCAN+rVV10 single point of a slab in our DFT code, 5 runs (10 to 27 atoms): 13 to 90 s each on 16 vCPUs (AMD EPYC, Intel Xeon)."]}